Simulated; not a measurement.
{"formula": "Zr3Ir2Sn3", "space_group": "P-62m", "property": "Mössbauer parameters", "of": {"nucleus": "119Sn"}, "method": {"name": "r²SCAN", "program": "dft", "known_error": "In our tests its isomer shifts missed 27 measured ones by 0.12 mm/s on average, and its splittings were typically a quarter off, and too large for tin(II)."}, "notes": ["The parameters are for atoms at rest. Velocities are for the γ ray of 23.87 keV. The splitting has the sign of eQVzz, for the excited level's tabulated quadrupole moment Q of −132 mb (Stone, IAEA, INDC(NDS)-0833, 2021).", "The isomer shift is against CaSnO₃ or SnO₂, from the density at the nucleus by a straight line that is fitted to the measured shifts of 27 sites. How well it ranks similar crystals hasn't been tested.", "Spin–orbit coupling is left out, which can move the gradients at and beside Ir and Sn. In our tests it moved some heavy elements' by next to nothing, and Bi's in Bi₂Se₃ by over half."], "structure": {"cell": {"a": 7.592, "c": 3.243}, "sites": [["Zr", "3f", 0.3924, 0, 0], ["Ir", "2d", "1/3", "2/3", 0.5], ["Sn", "3g", 0.7468, 0, 0.5]], "relaxed_in": "r²SCAN", "starting_structure": "a calculated one from the Alexandria database"}, "values": {"sites": {"Sn": {"isomer_shift_mm_per_s": 1.83, "quadrupole_splitting_mm_per_s": 0.83, "Vzz_1e21_V_per_m2": -10.0, "asymmetry": 0.17, "Vzz_axis": "at right angles to c"}}}, "ground_state": {"method": "r²SCAN", "program": "dft", "energy_above_hull_meV_per_atom": 94, "magnetic_order": "none"}, "notes_on_the_results": {"notes": ["By Löwdin's projections, Sn's valence shell holds 1.39 s and 2.89 p electrons, of which the p orbital along the axis of Vzz holds 1.05 electrons, and the two across it 0.92 each on average. These counts move charge from anions to cations, so they compare only between sites with like neighbours, and to about 0.03 electron. In our tests an imbalance of under 0.2 electron followed the gradient poorly. In a few test crystals an s electron was worth about +3.6 mm/s of shift, and a p electron −0.4."]}, "run_times": {"this_property": ["r²SCAN single point with electric field gradients (8 atoms, 3,025 k-points): 16 s on 16 vCPUs (AMD EPYC).", "r²SCAN single point with electric field gradients (8 atoms, 1,620 k-points): 65 s on 4 vCPUs (Intel Xeon).", "r²SCAN single point (8 atoms, 735 k-points): 56 s on 4 vCPUs (Intel Xeon).", "Together these used 12 vCPU-minutes."]}}